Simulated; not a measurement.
{"formula": "Cs2SrHgCl6", "space_group": "Fm-3m", "property": "relaxed structure and formation energy", "method": {"name": "r²SCAN+rVV10", "program": "dft"}, "notes": ["A learned potential took the relaxation's first steps, and DFT finished it. No distortion of lower symmetry was looked for, except any that an order of spins or orbitals brings, so the crystal may be unstable against one.", "The values with spin–orbit coupling rest on a further run, with no atom moved. All the others leave it out.", "The hull is built from a list of measured and predicted phases of these elements, in the same method. Most of those were relaxed by a learned potential and then loosely by DFT, which in a few left the potential's cell as it was.", "The formation energy is relative to bcc Cs, fcc Sr (ferromagnetic in r²SCAN+rVV10, unlike the real metal; the moments lower that metal by about 8 meV per Sr atom), solid Hg and Cl₂ molecules.", "Our list of phases has no other structure of this formula, so none was compared.", "The gap of a halide in r²SCAN+rVV10 is typically 25 to 35% too narrow, by our tests."], "structure": {"cell": {"a": 10.898}, "sites": [["Cs", "8c", 0.25, 0.25, 0.25], ["Sr", "4a", 0, 0, 0], ["Hg", "4b", 0.5, 0.5, 0.5], ["Cl", "24e", 0.2576, 0, 0]], "relaxed_in": "r²SCAN+rVV10", "before_relaxation": {"source": "a calculated one from the Alexandria database", "space_group": "Fm-3m", "cell": {"a": 11.113}, "sites": [["Cs", "8c", 0.25, 0.25, 0.25], ["Sr", "4a", 0, 0, 0], ["Hg", "4b", 0.5, 0.5, 0.5], ["Cl", "24e", 0.2571, 0, 0]]}}, "values": {"formation_energy_eV_per_atom": -2.078, "energy_above_hull_meV_per_atom": 31, "cohesive_energy_eV_per_atom": 3.29, "band_gap_eV": 3.34, "gap_is_direct": false, "least_direct_gap_eV": 3.72, "density_g_per_cm3": 3.93, "volume_Å3_per_atom": 32.36, "magnetic_order": "none", "formation_energy_with_spin_orbit_eV_per_atom": -2.074, "band_gap_with_spin_orbit_eV": 3.29, "least_direct_gap_with_spin_orbit_eV": 3.69, "dimensions_of_bonding": 3, "is_polar": false, "nearest_neighbours_Å": {"Hg–Cl": 2.64, "Sr–Cl": 2.81, "Cs–Cl": 3.85}, "neighbours": {"Cs": "12 Cl at 3.85 Å [CsCl₁₂ cuboctahedron]", "Sr": "6 Cl at 2.81 Å [SrCl₆ octahedron]", "Hg": "6 Cl at 2.64 Å [HgCl₆ octahedron]", "Cl": "1 Hg at 2.64 Å, 1 Sr at 2.81 Å and 4 Cs at 3.85 Å"}, "lowest_mixture_of_other_formulas": [{"formula": "Cs3Hg2Cl7", "space_group": "I4/mmm", "share_of_atoms": 0.6, "formation_energy_eV_per_atom": -1.645, "structure_is_from": "Alexandria"}, {"formula": "CsSr2Cl5", "space_group": "P2_1/c", "share_of_atoms": 0.4, "formation_energy_eV_per_atom": -2.806, "structure_is_by_analogy": true}], "energy_above_that_mixture_meV_per_atom": 31}, "notes_on_the_results": {"notes": ["Through its 6 Cl, Sr shares corners with 6 Hg. Through its 6 Cl, Hg shares corners with 6 Sr. That count leaves out Cs.", "No moments survive from a start with parallel spins.", "The band gap is indirect, from L to Γ. The least direct gap lies at Γ."], "on_the_method": {"known_error": "On compounds with a large volume per atom in our tests, it missed measured formation enthalpies by 0.06 eV per atom and volumes by 1.7% on average. Its competing phases and elements may have used any of our builds. Put on one zero, their energies agreed within 0.13 meV per atom in nine of ten, but about one magnetic run in fifty ended in another state."}}, "run_times": {"relaxation_and_ground_state": ["The learned potential PET-MAD, first guess at the structure, which DFT may not use (10 atoms): 13 s on 4 vCPUs (AMD EPYC).", "r²SCAN+rVV10 single point, 3 runs (10 atoms): from 5 s (3×3×3 k-mesh, spin-polarised) to 9 s (5×5×5 k-mesh) on 4 vCPUs, summing to 22 s.", "r²SCAN+rVV10 relaxation (10 atoms, 3×3×3 k-mesh, 5 steps): 12 s on 4 vCPUs (Intel Xeon).", "r²SCAN+rVV10 single point with band energies, 2 runs (10 atoms, 3×3×3 k-mesh): 10 s (bands at 5 k-points) and 13 s (bands at 21 k-points) on 4 vCPUs (Intel Xeon).", "r²SCAN+rVV10+SOC single point with band energies (10 atoms, 3×3×3 k-mesh, bands at 7 k-points): 8 s on 16 vCPUs (Intel Xeon).", "Together these used 6.8 vCPU-minutes."]}}